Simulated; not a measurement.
{"formula": "Mg2RhIr5B2", "space_group": "P4/mbm", "property": "electric field gradients and quadrupole couplings", "method": {"name": "r²SCAN", "program": "dft", "known_error": "These runs use the DFT code's usual PAW data, as the ground state did."}, "notes": ["The gradients are for atoms at rest. Vzz is the tensor's principal value of largest size. A coupling is the size of eQVzz/h, for the isotope's tabulated quadrupole moment Q (Stone, IAEA, INDC(NDS)-0833, 2021). A site's number counts its element's sites in the structure's order.", "Spin–orbit coupling is left out, which can move the gradients at and beside Ir. In our tests it moved some heavy elements' by next to nothing, and Bi's in Bi₂Se₃ by over half.", "The gradients are those of the magnetic state, whose order, uneven filling of the orbitals or slight distortion can give a site a gradient or an asymmetry that the structure's symmetry forbids. Where it makes a site's atoms differ, the largest is given. An NQR line leaves out the hyperfine field of that order, which would split it.", "The remaining notes are on the crystal's structure and ground state.", "The magnetic orders were compared without spin–orbit coupling, which is strong on Rh, and can change which is lowest.", "r²SCAN can give a metal moments that are too large, or that the real one lacks, and can choose the wrong order."], "caution": "Some of these results are doubtful; see the notes after them.", "values": {"sites": {"Mg": {"Vzz_1e21_V_per_m2": -0.34, "asymmetry": 0.62, "isotope": "25Mg", "quadrupole_coupling_size_MHz": 1.62, "highest_NQR_line_MHz": 0.457}, "Rh": {"Vzz_1e21_V_per_m2": 4.44, "asymmetry": 0.0}, "Ir1": {"Vzz_1e21_V_per_m2": -8.36, "asymmetry": 0.97, "Vzz_axis": "at right angles to c", "isotope": "191Ir", "quadrupole_coupling_size_MHz": 165, "highest_NQR_line_MHz": 94.4}, "Ir2": {"Vzz_1e21_V_per_m2": 12.3, "asymmetry": 0.18, "Vzz_axis": "at right angles to c", "isotope": "191Ir", "quadrupole_coupling_size_MHz": 243, "highest_NQR_line_MHz": 122}, "B": {"Vzz_1e21_V_per_m2": 0.42, "asymmetry": 0.27, "isotope": "11B", "quadrupole_coupling_size_MHz": 0.414, "highest_NQR_line_MHz": 0.209}}}, "structure": {"cell": {"a": 9.536, "c": 2.904}, "sites": [["Mg", "4g", 0.1776, 0.6776, 0], ["Rh", "2a", 0, 0, 0], ["Ir", "2c", 0, 0.5, 0.5], ["Ir", "8j", 0.072, 0.2212, 0.5], ["B", "4g", 0.3766, 0.8766, 0]], "relaxed_in": "r²SCAN", "starting_structure": "a calculated one from the Alexandria database"}, "ground_state": {"method": "r²SCAN", "program": "dft", "energy_above_hull_meV_per_atom": 51, "magnetic_order": "antiferromagnetic", "kind_of_order_is_decided_in_this_method": false}, "notes_on_the_results": {"notes": ["At Ir1, a coarser mesh of k-points changes the gradient by 6%.", "At Ir2, a coarser mesh of k-points changes the gradient by 6%.", "By Löwdin's projections in the DFT code, Ir1's d orbitals hold 8.01 electrons, and dxy + dx²−y² − (dxz + dyz)/2 − dz² is +0.36, with z along the axis of Vzz; Ir2's d orbitals hold 8.06 electrons, and dxy + dx²−y² − (dxz + dyz)/2 − dz² is −0.39, with z along the axis of Vzz. These counts move charge from anions to cations, so they compare only between sites with like neighbours, and to about 0.03 electron. A positive imbalance makes Vzz more positive, but uneven p orbitals, which aren't counted, often outweigh it.", "The gradient at Ir1 and Ir2 is less sure than the known error says.", "At Mg, Rh and B, a coarser mesh of k-points may change the gradient by up to a quarter, or by 0.04 × 10²¹ V/m² where it is small.", "Where the asymmetry is near 1, Vzz's sign and axis say little.", "The remaining notes are on the crystal's structure and ground state.", "The magnetic order is undecided, since the lowest states are too close to rank with confidence."]}, "run_times": {"this_property": ["r²SCAN single point with electric field gradients (20 atoms, 700 k-points, spin-polarised): 1.9 min on 16 vCPUs (Intel Xeon).", "r²SCAN single point with electric field gradients on a coarser k-mesh as a check (20 atoms, 324 k-points, spin-polarised): 8.5 min on 4 vCPUs (Intel Xeon).", "r²SCAN single point (20 atoms, 324 k-points, spin-polarised): 82 s on 16 vCPUs (Intel Xeon).", "Together these used 86 vCPU-minutes."]}}